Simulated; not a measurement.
{"formula": "BaErCuSe3", "space_group": "Cmcm", "property": "relaxed structure and formation energy", "method": {"name": "r²SCAN+rVV10", "program": "our DFT code", "known_error": "On compounds with a large volume per atom in our tests, it missed measured formation enthalpies by 0.06 eV per atom and volumes by 1.7% on average. Its competing phases and elements may have used any of our builds. Put on one zero, their energies agreed within 0.13 meV per atom in nine of ten, but about one magnetic run in fifty ended in another state."}, "notes": ["A learned potential took the relaxation's first steps, and DFT finished it. No distortion of lower symmetry was looked for, except any that an order of spins or orbitals brings, so the crystal may be unstable against one.", "The hull is built from a list of measured and predicted phases of these elements, in the same method. Most of those were relaxed by a learned potential and then loosely by DFT, which in a few left the potential's cell as it was.", "A label such as Se1 counts that element's sites, in the structure's order.", "The formation energy is relative to bcc Ba, hcp Er (taken without spin, though weak 5d moments would lower that metal by about 20 meV per atom in r²SCAN with 4f frozen), fcc Cu and trigonal Se.", "Er is calculated as trivalent, with its 4f electrons held in the core, so their moment and levels are left out. Its PAW file is pslibrary's, regenerated with an added f projector that was set by agreement with VASP.", "Holding 4f in the core leaves false steps in formation energy from one lanthanide to the next. The energy above the hull mostly cancels these steps. A frozen 4f shell overstates the lanthanides' contraction. In our r²SCAN tests against measured cells, insulators' volumes were typically 2% too large with Pr or Nd and 1 to 2% too small with Dy to Tm, against 0.5% too large with Y, La or Lu.", "r²SCAN+rVV10 puts Cu's and Ag's filled d levels too high, so such a compound's gap is typically 0.6 to 1.1 eV too narrow, and can close."], "values": {"formation_energy_eV_per_atom": -1.856, "energy_above_hull_meV_per_atom": 0, "band_gap_eV": 1.17, "gap_is_direct": false, "least_direct_gap_eV": 1.42, "density_g_per_cm3": 6.69, "volume_Å3_per_atom": 25.03, "magnetic_order_without_4f_moments": "none", "dimensions_of_bonding": 3, "is_polar": false, "nearest_neighbours_Å": {"Cu–Se": 2.44, "Er–Se": 2.79, "Ba–Se": 3.23}, "neighbours": {"Ba": "8 Se (2 at 3.23, 4 at 3.32 and 2 at 3.60 Å)", "Er": "6 Se (2 at 2.79 and 4 at 2.85 Å) [ErSe₆ octahedron]", "Cu": "4 Se (2 at 2.44 and 2 at 2.49 Å) [CuSe₄ tetrahedron]", "Se1": "2 Cu at 2.49 Å (112° apart), 2 Er at 2.79 Å and 2 Ba at 3.23 Å", "Se2": "1 Cu at 2.44 Å, 2 Er at 2.85 Å and 3 Ba (2 at 3.32 and 1 at 3.60 Å)"}, "shortest_distances_of_other_pairs_Å": {"Er–Cu": 3.37, "Ba–Cu": 3.7}, "lowest_mixture_of_other_formulas": [{"formula": "BaEr2Se4", "space_group": "Pnma", "share_of_atoms": 0.583, "formation_energy_eV_per_atom": -2.316, "structure_is_from": "the Materials Project"}, {"formula": "BaCu2Se2", "space_group": "Pnma", "share_of_atoms": 0.417, "formation_energy_eV_per_atom": -1.062, "structure_is_from": "the Materials Project"}], "energy_above_that_mixture_meV_per_atom": -63}, "structure": {"cell": {"a": 4.121, "b": 13.897, "c": 10.49}, "sites": [["Ba", "4c", 0, 0.2536, 0.25], ["Er", "4a", 0, 0, 0], ["Cu", "4c", 0, 0.5329, 0.25], ["Se", "4c", 0, 0.9325, 0.25], ["Se", "8f", 0, 0.366, 0.5594]], "relaxed_in": "r²SCAN+rVV10", "before_relaxation": {"source": "a calculated one from the Open Quantum Materials Database", "space_group": "Cmcm", "cell": {"a": 4.165, "b": 14.087, "c": 10.619}, "sites": [["Ba", "4c", 0, 0.2525, 0.25], ["Er", "4a", 0, 0, 0], ["Cu", "4c", 0, 0.5328, 0.25], ["Se", "4c", 0, 0.9318, 0.25], ["Se", "8f", 0, 0.3666, 0.5595]]}}, "notes_on_the_results": {"notes": ["Through its 8 Se, Ba shares faces with 2 Ba, edges with 4 Ba, 6 Er and 3 Cu, and corners with 4 Er and 4 Cu. Through its 6 Se, Er shares edges with 6 Ba, 2 Er and 4 Cu, and corners with 4 Ba and 2 Er (Er–Se–Er 141°). Through its 4 Se, Cu shares edges with 3 Ba and 4 Er, and corners with 4 Ba and 2 Cu (Cu–Se–Cu 112°).", "Another structure of this formula, one built by analogy with a form of BaLaCuSe₃, in space group Pnma, is level with the crystal, and has nearly the same volume.", "The relaxed crystal is itself among the listed phases, one built by analogy with a form of BaYCuSe₃.", "No moments survive from a start with parallel spins.", "The band gap is indirect, from Γ to the zone-boundary point k = (0, 1, 0). The least direct gap lies at the zone-boundary point k = (0, 1, 0). Here k is in the reciprocal axes of the conventional cell."]}, "run_times": {"relaxation_and_ground_state": ["Our DFT code, r²SCAN+rVV10 single point, 2 runs (12 atoms): 18 s (144 k-points) and 19 s (48 k-points, spin-polarised) on 4 vCPUs (AMD EPYC).", "Our DFT code, r²SCAN+rVV10 relaxation (12 atoms, 48 k-points, 5 steps): 14 s on 16 vCPUs (AMD EPYC).", "Our DFT code, r²SCAN+rVV10 single point with band energies (12 atoms, 48 k-points, bands at 52 k-points): 11 s on 16 vCPUs (AMD EPYC).", "Our DFT code, r²SCAN+rVV10 single point with band energies (12 atoms, 48 k-points, bands at 8 k-points): 16 s on 4 vCPUs (AMD EPYC).", "Together these used 10 vCPU-minutes."]}}